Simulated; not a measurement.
{"fragment": "H2O", "formula": "H2O", "covered_by": "O*, 21 in the cell, or 13.7 a nm²", "face": "NbSi₂(10-12)", "about": "Part of a network of reactions for the thermal atomic layer deposition of NbSi2 on itself. The slab was cut from the crystal at rev-vdW-DF2's lattice (a = 4.810, c = 6.607 Å), and is 7.6 Å thick, with its lowest 52% of atoms held and Si outermost. In rev-vdW-DF2 it had the lowest surface energy, by only 1 to 3%, of 24 endings of 6 low-index faces that aren't polar, each in its smallest cell, at chemical potentials midway between those of the film's equilibria with its two neighbouring solids. In rev-vdW-DF2's tests of this slab with Cl, CO and an adatom, a finer k-mesh than the energies' moved an energy of adsorption by up to 0.006 eV (0.5%), a wider cell (where the site was the same) by 0.01 eV (1.0%), and more held layers by 0.03 eV (2.5%), where the percentages are of those energies' mean size.", "method": "Plane-wave PAW DFT in our DFT code. rev-vdW-DF2 made the structures and vibrations, from starts that learned potentials proposed, and r²SCAN+rVV10, optB88-vdW and RPBE are single points on those structures. optB88-vdW is close kin to rev-vdW-DF2, so their agreement shows little. RPBE has no dispersion, so it binds large fragments too weakly, to the slab and to each other. A star marks what is adsorbed. Energies are electronic, with no zero-point energy unless they say so. PET-MAD ran with D3 dispersion. The slab is Nb27Si60, with its lowest 45 atoms held, in a cell of 1.53 nm² by 22.5 Å, with a dipole correction. Its k-mesh is 2×2 shifted for structures and 3×3 shifted for energies, which are extrapolated from a Gaussian smearing of 0.2 eV. Each energy had a search for lower electronic states. rev-vdW-DF2's also tested for a magnet, and the other methods have spin only where it found one. In a bond or a structure the slab's atoms are marked (s) and the layer's (l), and z is from the slab's highest atom under the layer alone. Atoms count as bonded within 1.22 times the sum of their covalent radii plus 0.1 Å, and hollows of different stacking aren't told apart. Wavenumbers are with the slab held still, so by the reduced mass the stretch of a bond to one of its atoms is too low, by up to about half where that atom is much the lighter. The layer is held still too, so the stretch of a heavy atom's bond to one of its light atoms can be several times too low. The layer's copies are spectators, and whatever the equation names is added to them. Every structure has that same count, which stay whole on the slab but are arranged anew, and its energy is taken against the layer alone, as its own search arranged it, which needn't be the lowest way. What is added can squeeze the spectators into the rest of a small cell, which can cost more than on a wide face at this coverage. Only a metal atom that is added, bare or in a complex, may bond to spectators, and not if one of its ligands is their like. Any other bond to one counts as another species, and so as another step. Whether such a layer would form, or last at a process's temperature, isn't tested here.", "the_layer_alone_in_rev-vdW-DF2": {"copies_by_their_bonds": {"O to 2 Si": 8, "O to 2 Nb and 1 Si": 6, "O to 1 Nb and 2 Si": 4, "O to 1 Nb and 1 Si": 3}, "copies_under_a_slab_atom": 2, "it_rebuilds_the_face": "It moves atoms of the slab by up to about 1.3 Å."}, "known_errors": ["Against 9 binding energies of H, O and small molecules on Ru, Rh and Ir, derived from measurements, the mean absolute error was 0.33 eV (29% of the mean size) in rev-vdW-DF2, 0.49 (43%) in r²SCAN+rVV10, 0.33 (29%) in optB88-vdW and 0.29 (25%) in RPBE. In rev-vdW-DF2, all of them were too strong. RPBE's error is mostly that of NH₃ and two alkanes, which it binds too weakly or not at all. In rev-vdW-DF2, 7 differences between them of over 0.2 eV (0.61 on average) were 25% off, and 100% had the right sign. So rev-vdW-DF2 missed our pass mark (0.2 eV and 25%, with differences under 50% off and 85% right in sign). Trends between faces are barely tested. No measured case had a halogen, a precursor or a large ligand, or was on Mo or a compound.", "That check is of clean faces. Among spectators only two values were checked, water's binding among O on Ru and CO's barrier to burning among O on Rh (with 0.44 of a layer, against the measured 0.5), and the mean absolute error was 0.18 eV (20% of the mean size) in rev-vdW-DF2, 0.33 (37%) in r²SCAN+rVV10, 0.18 (21%) in optB88-vdW and 0.27 (30%) in RPBE. These are too few for a pass.", "A lower arrangement may exist. A fragment that is no step's reactant has seldom had such a start.", "Of 161 random states and tops on covered faces, a search twice as long from another seed found one lower by over 0.1 eV for 29 (18%), by 1.12 eV at most, and only a higher one for 25. It found one for 1 of the 2 that had none.", "In 14 random cases with no spin in the narrower cells, VASP's r²SCAN+rVV10 gave the saddles' heights over their two ends within 0.008 eV of this program's on average (1.0% of their mean size), and 0.04 eV at worst."], "search": "The learned potential PET-MAD relaxed 118 starts, and then 64 changes to the lowest. Some were set aside, as it bonded to a spectator (43 starts); one of the slab's atoms left its site (2 starts). Another learned potential relaxed the lowest again. DFT relaxed 5 of the proposed structures.", "reaction": "H2O(g) → H2O*", "its_energy_eV": {"covered": {"rev-vdW-DF2": -1.08, "r²SCAN+rVV10": -1.2, "optB88-vdW": -1.1, "RPBE": -0.53, "range": "0.67 eV, 69% of their mean size (0.12 eV without RPBE)", "signs": "agree"}, "clean": {"rev-vdW-DF2": -0.47, "r²SCAN+rVV10": -0.55, "optB88-vdW": -0.47, "RPBE": -0.1}}, "rise_from_the_clean_face_eV": {"rev-vdW-DF2": -0.62, "r²SCAN+rVV10": -0.65, "optB88-vdW": -0.63, "RPBE": -0.43, "range": "0.22 eV, 38% of their mean size (0.03 eV without RPBE)", "signs": "agree"}, "in_rev-vdW-DF2": {"bonded": "O to 1 Si", "bonded_on_the_clean_face": "O to 1 Nb", "bonds_to_the_slab_Å": {"O1–Si(s)": [1.88]}, "own_bonds_Å": {"O1–H2": 0.98, "O1–H3": 1.02}, "bader_charge_e": -0.01, "bader_charges_e": {"O1": -1.27, "H2": 0.62, "H3": 0.64}, "work_function_eV": {"the_layer_alone": 5.81, "with_it": 5.39}, "to_the_nearest_spectators_Å": ["H3–O(l) 1.62", "H2–O(l) 2.51", "O1–O(l) 2.61"], "structure_Å": "O1 0.00 0.00 1.36; H2 -0.82 0.43 1.69; H3 0.78 0.65 1.25; Si(s) -0.29 -0.90 -0.26; O(l) 2.17 1.11 0.57; O(l) -2.94 -0.16 0.49; O(l) -0.72 -2.33 0.45"}, "notes_on_the_results": {"doubts": ["H2O*, with the layer, moves an atom of the slab by about 1.31 Å, so it doesn't simply lie on the face as that was cut."]}, "run_times": ["a search for a fragment's layers with the learned potential PET-MAD (123 atoms): 10,681 s on 16 vCPUs (AMD EPYC).", "anneals by molecular dynamics, and relaxations with a learned potential, and not DFT (108 atoms): 64 s on one shared H100.", "relaxations with a learned potential, and not DFT, 2 runs (108 to 111 atoms): 1 to 2 s each on one shared H100.", "rev-vdW-DF2 relaxation of a slab in our DFT code, 10 runs (108 to 111 atoms): 69 to 383 s each on 16 vCPUs (AMD EPYC, Intel Xeon).", "rev-vdW-DF2 single point on a slab in our DFT code, with a search for lower electronic states, 5 runs (108 to 111 atoms): 23 to 721 s each on 16 vCPUs (AMD EPYC, Intel Xeon).", "a search for a fragment's poses with the learned potential PET-MAD (90 atoms): 194 s on 16 vCPUs (Intel Xeon).", "a search for a fragment's poses among spectators with the learned potential PET-MAD (111 atoms): 1,657 s on 16 vCPUs (Intel Xeon).", "r²SCAN+rVV10 single point on a slab in our DFT code, with a search for lower electronic states, 3 runs (108 to 111 atoms): 160 to 315 s each on 16 vCPUs (AMD EPYC, Intel Xeon).", "optB88-vdW single point on a slab in our DFT code, with a search for lower electronic states, 3 runs (108 to 111 atoms): 80 to 128 s each on 16 vCPUs (AMD EPYC, Intel Xeon).", "RPBE single point on a slab in our DFT code, with a search for lower electronic states, 3 runs (108 to 111 atoms): 35 to 120 s each on 16 vCPUs (AMD EPYC, Intel Xeon).", "rev-vdW-DF2 force constants of an adsorbate by finite differences in our DFT code (111 atoms): 232 s on 16 vCPUs (AMD EPYC)."]}